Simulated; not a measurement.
{"film": "amorphous In–Sc oxide (In:Sc = 5:1)", "defect": "one added H", "series": "Added H atoms in amorphous In–Sc oxide (In:Sc = 5:1), from site to site", "method": "Plane-wave PAW DFT in our DFT code, at the one k-point (¼, ¼, ¼) and at the film's own fixed lattice. r²SCAN found the structures, with the middle of a smooth cutoff at 330 eV in the searches and then at 540 eV. HSE06, DD-PBE0 and HISS are single points at those structures, at 510 eV. DD-PBE0 has 1/ε∞ = 0.246 of exact exchange, by the film's calculated ε∞, and HISS is a double range-separated hybrid. An even number of electrons was relaxed without spin, and then tested for a lower magnetic state in r²SCAN, but in the hybrids only at saddles with a narrow gap. \"HSE06, relaxed\" is no single point, but has each structure converged again in HSE06. At each charge DFT relaxed starting structures about the site, and for a full shell that stayed there a learned potential proposed more. The lowest form at the site was taken, which needn't be the lowest in the cell. Where hops were searched, it then settled, step by step, into any lower minimum that it reaches with its electrons kept, either over less than 0.2 eV or, if that minimum is no hop away, by a way no higher than its lowest hop. Values are for the settled form unless they say otherwise. H was searched throughout one sphere, of radius 3.5 Å about an O, so its forms lie at different places. At +1 it's a hydroxyl. At −1 it was searched as H⁻ on metal, and separately as a hydroxyl beside two electrons that metals trap within 4.2 Å of the H, and a level takes the lower of those in each method unless it says otherwise. That second search mostly began by drawing two metals together as the O between them made way, or by making room for a lone pair on any Sn, Sb or Ge. It had no learned potential, hops or settling, so how fast its form arises is unknown, and charge 0 wasn't started from it. A hop moves an O or H by over 1.5 Å to another site, or changes what an H is bonded to. It keeps any trapped electrons at every minimum and saddle on its way, and in r²SCAN has a barrier back of at least 0.15 eV. Its barrier is r²SCAN's highest saddle over the start, with no zero-point energy or correction for images. Where it has several, those within 0.1 eV of that one were tested too, and some lower ones, as where its prefactor is large. Its rate adds the waiting time over any of them that lengthens the wait by a quarter or more in some method. An untested one may still be the slowest. A rate is along that one way, and counts no time in any minimum but the start. A hop's end may fall further. A single hop may be undone, so these aren't the activation energies of diffusion. Climbing-image nudged elastic bands (NEBs) ran towards the likeliest neighbouring minima. A saddle was sought at each hump, and any that converged was relaxed down both sides, until saddles, or NEBs with no hump, joined the two ends, or a few rounds had run. The lowest hops found are given, with each sort of end in turn. Rates are from harmonic transition-state theory with quantum modes and no thermal expansion, times Skodje and Truhlar's tunnelling factor for a parabolic barrier. A prefactor is one saddle's rate divided by exp(−barrier/kT), so it includes the zero-point energy, which the barrier leaves out. Every method's rate has r²SCAN's prefactor, in which any other mode within 15 cm⁻¹ of zero counts as 15. The modes are the whole cell's, at the lower cutoff. Structures and charges are r²SCAN's. A metal counts as bonded to O and to H within 2.65 and 2.45 Å for In and 2.7 and 2.5 Å for Sc. A bond to O is broken or made if it passes that by 0.15 Å on both sides. Coordinates are in Å from the O, the vacant site, the H or the middle of two H.", "film's_making": "The film is modelled by 6 cubic and periodic cells of 150 atoms, with no surface and no hydrogen of their own. They're fully oxidised (In at +3, Sc at +3), so no cation dopes them, and they have no carriers. A learned potential cooled each from a melt, at 30 K/ps from 1,900 to 700 K, at no pressure. Its cations began mixed at random, and cells so small can't show whether they would separate. 2 more of this film's cells were dropped for beginning to crystallise. r²SCAN relaxed the cells to zero pressure, though a cube keeps a shear stress, mostly of 1 to 2 GPa, and aged them: it put a vacancy (neutral, and +2) or a proton at each O, or a hydride beside each metal atom, relaxed, undid that and relaxed again, and kept forms that were over 0.04 eV lower with no O–O or metal–metal bond. A wider search can still find lower ones. A sputtered or ALD film isn't made so, and its structure may differ.", "known_errors": "A random sample of defects was repeated, across some tens of amorphous oxides of In or Sn with various other cations. At the same structures, 55 r²SCAN barriers differed in VASP by 0.04 eV (root mean square; 5% of their mean). Against the RPA at the same structures, 227 barriers differed by 14% of their mean in r²SCAN, 8% in HSE06, 7% in DD-PBE0 and 18% in HISS (root mean squares). On average r²SCAN's were 7% lower, and HISS's 7% higher. The following tests are of the same methods in amorphous In–Ga–Zn oxides, and not in this film. At 34 sites r²SCAN's search was repeated with twice the effort and another seed. Of their 50 lowest barriers, 37 stayed within 0.05 eV. The rest moved by a median of 24%, and three several-fold, mostly as the defect began in another form. At the full cutoff and with opposite finite differences, 12 hops' r²SCAN prefactors moved by 0.08 of a decade (root mean square; 20%), but the harmonic approximation itself wasn't tested. Converged again in cells eight times as large, in r²SCAN at the lower cutoff, 61 barriers moved by 0.10 eV (root mean square; 12% of their mean), and most where the defect rearranges the film widely. Nine more had saddles whose filled level lay over r²SCAN's conduction edge or within 0.3 eV of it, and at least four of those ionised. Even with their electrons kept at the defect, the nine fell by 25% on average (17% in HSE06 at those structures), and two by over 75%. ", "lab_check": "Nothing that this method gives for defects in this film has been checked against measurements. Against six measured amorphous oxides with Sn or Mg, HSE06's gaps were on average 31% too narrow, and HISS's and DD-PBE0's 12 and 15% off (root mean squares). What follows is of the same method in oxides of In, Ga and Zn alone. We found no measurement of single hops in a film, or of H⁻'s, so only H⁺'s long-range diffusion was tested. For H⁺ in crystalline In₂O₃, HSE06's diffusivity at 450 °C was 6 times the measured one, within our bar of 30 times, but its activation energy was 44% (0.21 eV) too high, which misses our bar of 25%. In amorphous InGaZnO₄, HSE06's diffusivity (a geometric mean of eight cells) was off from four measured ones by a factor of 12 (from the logarithms' root mean square), within the bar of 30, being about 12 times too low at 100 °C and 19 times too high at 400. Its activation energy was 54% (0.44 eV) over the slope through those four, which misses the bar of 25%, and the other methods' were 46 to 68% over. The search was widened after the first comparison, in which HSE06 had a factor of 14 and 61%. The four are from one study, by way of a later paper's figure, of films rich in H whose ratio we took to be 1:1:1, and don't lie on one line: deuterium's slope up to 200 °C is 0.89 eV, and H's from 300 °C is 1.29. In crystalline ZnO, where we set no bar as measured slopes disagree, HSE06's diffusivity at 300 °C was about 85 times two measured ones, which traps may lower. Models of films' anneals and transistors' drift that were built on like calculations have missed their tests against measurements.", "cell": {"atoms": "In50 Sc10 O90", "side_Å": 12.51, "film's_density_g/cm³": 6.45}, "site": "cell 2, site 112, an O that was chosen at random, apart from its cell's others", "charges": [{"charge": "+1", "start": {"hydrogen_is": "a hydroxyl", "hydrogen": [{"nearest_O_Å": 1.001, "next_O_Å": 1.66, "between_those_O_Å": 2.65, "nearest_O's_metals": "Sc at 2.11 Å (6 O), In at 2.16 Å (6 O)", "Bader_charge_e": 0.62}]}, "search": "45 relaxations at neighbouring places, 102 NEBs and 116 saddles", "hops": [{"hop": "the proton moves to another O", "saddles_on_the_way": 2, "at_the_highest": "a rearrangement on the way", "H_moves_Å": [1.74], "film's_change": {"furthest_move": "O by 1.06 Å", "move_over_0.5_Å": "3 O and 1 Sc", "bonds_broken": "4 In–O", "bonds_made": "2 In–O and 1 Sc–O"}, "saddle": {"its_unstable_mode_moves_most": "O", "hydrogen": [{"nearest_O_Å": 0.998, "next_O_Å": 1.57, "between_those_O_Å": 2.51, "nearest_O's_metals": "Sc at 2.06 Å (5 O), In at 2.18 Å (5 O), Sc at 2.20 Å (7 O)", "Bader_charge_e": 0.62}], "moving_O's_metals": "Sc at 2.00 Å (6 O), In at 2.08 Å (6 O), In at 2.28 Å (5 O), Sc at 2.67 Å (7 O)", "atoms_within_3.5_Å_of_the_moving_O_xyz": "O 0.00 0.00 0.00; Sc 0.00 -0.27 1.98; In -1.24 0.40 -1.63; In 2.14 0.77 0.04; O 0.11 -1.48 -2.10; Sc -0.50 -2.58 -0.50; O 2.21 -0.72 1.53; O 0.07 -2.45 1.49; O 0.60 1.73 2.33; O 1.37 2.66 -0.49; O -3.16 0.42 -0.33; O -1.96 -0.17 2.63; O 0.12 1.43 -3.00; O -1.84 2.64 1.07; O 2.93 0.20 -1.80; O -1.78 2.51 -1.65", "imaginary_wavenumber_cm⁻¹": 60}, "end": {"hydrogen_is": "a hydroxyl", "hydrogen": [{"nearest_O_Å": 1.001, "next_O_Å": 1.65, "between_those_O_Å": 2.59, "nearest_O's_metals": "Sc at 2.09 Å (5 O), Sc at 2.17 Å (6 O), In at 2.18 Å (5 O)", "Bader_charge_e": 0.62}]}, "end_over_the_start_eV": {"r²SCAN": 0.22, "HSE06": 0.23, "DD-PBE0": 0.23, "HISS": 0.23, "HSE06, relaxed": 0.19}, "barrier_eV": {"r²SCAN": 0.38, "HSE06": 0.44, "DD-PBE0": 0.44, "HISS": 0.5, "HSE06, relaxed": 0.44}, "barrier's_range_across_methods": {"eV": 0.12, "percent_of_their_mean": 26}, "zero-point_change_eV": -0.03, "rates": {"100 °C": {"prefactor_THz": 32.0, "log10_of_the_rate_per_second": {"r²SCAN": 8.3, "HSE06": 7.5, "DD-PBE0": 7.5, "HISS": 6.8, "HSE06, relaxed": 7.5}, "range_in_decades": 1.6, "H's_rate_over_D's": 1.1}, "250 °C": {"prefactor_THz": 30.0, "log10_of_the_rate_per_second": {"r²SCAN": 9.8, "HSE06": 9.2, "DD-PBE0": 9.2, "HISS": 8.7, "HSE06, relaxed": 9.2}, "range_in_decades": 1.1, "H's_rate_over_D's": 1.0}, "400 °C": {"prefactor_THz": 29.0, "log10_of_the_rate_per_second": {"r²SCAN": 10.6, "HSE06": 10.1, "DD-PBE0": 10.2, "HISS": 9.7, "HSE06, relaxed": 10.1}, "range_in_decades": 0.9, "H's_rate_over_D's": 1.0}}}, {"hop": "the proton moves to another O", "saddles_on_the_way": 1, "H_moves_Å": [1.15], "film's_change": {"furthest_move": "O by 0.73 Å", "move_over_0.5_Å": "2 O", "bonds_broken": "3 In–O", "bonds_made": "3 In–O"}, "saddle": {"its_unstable_mode_moves_most": "H", "hydrogen": [{"nearest_O_Å": 1.202, "next_O_Å": 1.23, "between_those_O_Å": 2.38, "nearest_O's_metals": "Sc at 2.01 Å (6 O), In at 2.20 Å (6 O)", "Bader_charge_e": 0.6}], "atoms_within_3.5_Å_of_the_moving_H_xyz": "H 0.00 0.00 0.00; O -0.35 -1.08 0.41; O 0.81 0.83 -0.41; In 1.85 -1.15 0.30; O -1.34 1.65 1.43; Sc -1.66 -1.74 -0.96; In -0.10 2.63 0.04; O -0.93 -0.25 -2.55; In 1.24 0.49 -2.51; O 2.46 -1.01 -1.68; Sc -2.91 1.28 0.38; O -2.02 2.40 -1.09; O -3.23 -0.36 -0.85", "imaginary_wavenumber_cm⁻¹": 871}, "end": {"hydrogen_is": "a hydroxyl", "hydrogen": [{"nearest_O_Å": 0.983, "next_O_Å": 1.85, "between_those_O_Å": 2.67, "nearest_O's_metals": "In at 2.11 Å (6 O), In at 2.23 Å (6 O), In at 2.35 Å (6 O)", "Bader_charge_e": 0.6}]}, "end_over_the_start_eV": {"r²SCAN": 0.24, "HSE06": 0.19, "DD-PBE0": 0.2, "HISS": 0.17, "HSE06, relaxed": 0.17}, "barrier_eV": {"r²SCAN": 0.43, "HSE06": 0.34, "DD-PBE0": 0.35, "HISS": 0.33, "HSE06, relaxed": 0.34}, "barrier's_range_across_methods": {"eV": 0.09, "percent_of_their_mean": 25}, "zero-point_change_eV": -0.07, "rates": {"100 °C": {"prefactor_THz": 110.0, "log10_of_the_rate_per_second": {"r²SCAN": 8.3, "HSE06": 9.4, "DD-PBE0": 9.3, "HISS": 9.5, "HSE06, relaxed": 9.5}, "range_in_decades": 1.2, "H's_rate_over_D's": 3.8}, "250 °C": {"prefactor_THz": 45.0, "log10_of_the_rate_per_second": {"r²SCAN": 9.6, "HSE06": 10.4, "DD-PBE0": 10.2, "HISS": 10.4, "HSE06, relaxed": 10.4}, "range_in_decades": 0.9, "H's_rate_over_D's": 2.6}, "400 °C": {"prefactor_THz": 29.0, "log10_of_the_rate_per_second": {"r²SCAN": 10.3, "HSE06": 10.9, "DD-PBE0": 10.8, "HISS": 11.0, "HSE06, relaxed": 10.9}, "range_in_decades": 0.7, "H's_rate_over_D's": 2.1}}}, {"hop": "the proton moves to another O", "saddles_on_the_way": 2, "H_moves_Å": [2.48], "film's_change": {"furthest_move": "O by 0.72 Å", "move_over_0.5_Å": "2 O and 1 In", "bonds_broken": "2 In–O", "bonds_made": "3 In–O"}, "saddle": {"its_unstable_mode_moves_most": "H", "hydrogen": [{"nearest_O_Å": 1.177, "next_O_Å": 1.24, "between_those_O_Å": 2.35, "nearest_O's_metals": "In at 2.07 Å (6 O), In at 2.17 Å (6 O), Sc at 2.21 Å (5 O)", "Bader_charge_e": 0.6}], "atoms_within_3.5_Å_of_the_moving_H_xyz": "H 0.00 0.00 0.00; O -0.98 -0.64 0.11; O 0.70 0.89 -0.51; Sc -0.93 0.58 -1.73; O 1.25 -0.44 1.71; In 0.09 -2.36 0.51; In -1.89 0.82 1.43; Sc 1.60 1.66 1.21; O -0.22 2.00 2.09; O -2.31 1.58 -0.82; O 1.70 -2.24 -1.26; O -1.10 -1.16 -2.77; In 1.96 1.83 -1.92; O 0.13 1.67 -3.04", "imaginary_wavenumber_cm⁻¹": 688}, "end": {"hydrogen_is": "a hydroxyl", "hydrogen": [{"nearest_O_Å": 1.04, "next_O_Å": 1.49, "between_those_O_Å": 2.52, "nearest_O's_metals": "In at 2.12 Å (6 O), In at 2.23 Å (6 O), Sc at 2.23 Å (5 O)", "Bader_charge_e": 0.63}]}, "end_over_the_start_eV": {"r²SCAN": 0.78, "HSE06": 0.71, "DD-PBE0": 0.72, "HISS": 0.7, "HSE06, relaxed": 0.72}, "barrier_eV": {"r²SCAN": 0.95, "HSE06": 0.94, "DD-PBE0": 0.95, "HISS": 0.97, "HSE06, relaxed": 0.94}, "barrier's_range_across_methods": {"eV": 0.03, "percent_of_their_mean": 3}, "zero-point_change_eV": -0.1, "rates": {"100 °C": {"prefactor_THz": 540.0, "log10_of_the_rate_per_second": {"r²SCAN": 1.9, "HSE06": 2.0, "DD-PBE0": 1.9, "HISS": 1.6, "HSE06, relaxed": 2.0}, "range_in_decades": 0.4, "H's_rate_over_D's": 3.2}, "250 °C": {"prefactor_THz": 240.0, "log10_of_the_rate_per_second": {"r²SCAN": 5.2, "HSE06": 5.3, "DD-PBE0": 5.3, "HISS": 5.0, "HSE06, relaxed": 5.3}, "range_in_decades": 0.3, "H's_rate_over_D's": 2.3}, "400 °C": {"prefactor_THz": 160.0, "log10_of_the_rate_per_second": {"r²SCAN": 7.1, "HSE06": 7.2, "DD-PBE0": 7.1, "HISS": 6.9, "HSE06, relaxed": 7.1}, "range_in_decades": 0.2, "H's_rate_over_D's": 1.9}}}], "notes": ["It also shifts to and from a neighbouring place, over less than 0.2 eV and with too low a barrier back to count as a hop."]}, {"charge": "−1", "start": {"hydrogen_is": "H on metal", "hydrogen": [{"nearest_O_Å": 2.646, "its_metals": "In at 1.88 Å (4 O), In at 2.03 Å (4 O)", "Bader_charge_e": -0.5}]}, "search": "43 relaxations at neighbouring places, 17 NEBs and 22 saddles", "ionising": "It can give electrons to the conduction band, as it becomes a hydroxyl. In r²SCAN the lowest such way found has its top 1.30 eV over the start. That is only an upper bound, and has no rate, since the band lies well over its true edge at this k-point.", "hops": [{"hop": "H moves among the metals", "saddles_on_the_way": 1, "H_moves_Å": [2.41], "film's_change": {"furthest_move": "O by 2.24 Å", "move_over_0.5_Å": "5 O", "bonds_broken": "1 In–O and 1 Sc–O", "bonds_made": "5 In–O and 1 Sc–O"}, "saddle": {"its_unstable_mode_moves_most": "O", "hydrogen": [{"nearest_O_Å": 2.435, "its_metals": "In at 1.81 Å (4 O), In at 1.83 Å (5 O)", "Bader_charge_e": -0.42}], "moving_O's_metals": "In at 2.05 Å (5 O), In at 2.09 Å (5 O), Sc at 2.68 Å (7 O)", "atoms_within_3.5_Å_of_the_moving_O_xyz": "O 0.00 0.00 0.00; In 0.53 1.13 -1.63; In -0.42 0.36 2.02; O -0.73 -1.65 1.68; H -1.15 1.79 -1.36; Sc -2.08 -1.68 -0.20; Sc 2.68 0.06 1.46; O 2.58 -1.63 0.30; O -0.58 -0.52 -2.96; O 1.42 1.25 2.48; O 2.16 -0.17 -2.27; In 1.76 -2.16 -1.63; In 1.05 -2.73 1.53; O 0.53 -3.38 -0.47", "imaginary_wavenumber_cm⁻¹": 146}, "end": {"hydrogen_is": "H on metal", "hydrogen": [{"nearest_O_Å": 2.076, "its_metals": "In at 1.76 Å (5 O), In at 2.08 Å (5 O)", "Bader_charge_e": -0.38}]}, "end_over_the_start_eV": {"r²SCAN": 0.39, "HSE06": 0.36, "DD-PBE0": 0.36, "HISS": 0.42, "HSE06, relaxed": 0.34}, "barrier_eV": {"r²SCAN": 0.94, "HSE06": 0.96, "DD-PBE0": 0.96, "HISS": 1.03, "HSE06, relaxed": 0.96}, "barrier's_range_across_methods": {"eV": 0.09, "percent_of_their_mean": 9}, "zero-point_change_eV": -0.01, "rates": {"100 °C": {"prefactor_THz": 6.8, "log10_of_the_rate_per_second": {"r²SCAN": 0.1, "HSE06": -0.1, "DD-PBE0": -0.1, "HISS": -1.1, "HSE06, relaxed": -0.1}, "range_in_decades": 1.2, "H's_rate_over_D's": 0.9}, "250 °C": {"prefactor_THz": 7.8, "log10_of_the_rate_per_second": {"r²SCAN": 3.8, "HSE06": 3.6, "DD-PBE0": 3.6, "HISS": 2.9, "HSE06, relaxed": 3.7}, "range_in_decades": 0.9, "H's_rate_over_D's": 0.9}, "400 °C": {"prefactor_THz": 8.4, "log10_of_the_rate_per_second": {"r²SCAN": 5.9, "HSE06": 5.7, "DD-PBE0": 5.7, "HISS": 5.2, "HSE06, relaxed": 5.8}, "range_in_decades": 0.7, "H's_rate_over_D's": 0.9}}}, {"hop": "H moves among the metals", "saddles_on_the_way": 3, "H_moves_Å": [2.5], "film's_change": {"furthest_move": "O by 2.13 Å", "move_over_0.5_Å": "7 O", "bonds_broken": "5 In–O and 1 Sc–O", "bonds_made": "6 In–O"}, "saddle": {"its_unstable_mode_moves_most": "H", "hydrogen": [{"nearest_O_Å": 2.187, "its_metals": "In at 1.76 Å (5 O), In at 2.42 Å (5 O)", "Bader_charge_e": -0.42}], "atoms_within_3.5_Å_of_the_moving_H_xyz": "H 0.00 0.00 0.00; In -0.11 0.22 -1.75; O 0.77 0.10 2.05; O -2.14 0.22 0.63; In 2.14 -0.86 0.74; O 1.78 -1.00 -1.31; In -1.14 -1.05 1.94; In 0.67 2.11 1.14; O 0.78 2.19 -1.21; O -0.59 -2.73 0.86; O -0.68 -1.72 -2.52; O 2.68 1.72 0.53; O -1.62 1.47 -2.59; Sc 0.37 -3.25 -1.08", "imaginary_wavenumber_cm⁻¹": 105}, "end": {"hydrogen_is": "H on metal", "hydrogen": [{"nearest_O_Å": 2.362, "its_metals": "In at 1.80 Å (4 O), In at 1.96 Å (5 O)", "Bader_charge_e": -0.42}]}, "end_over_the_start_eV": {"r²SCAN": 0.47, "HSE06": 0.36, "DD-PBE0": 0.36, "HISS": 0.33, "HSE06, relaxed": 0.35}, "barrier_eV": {"r²SCAN": 0.99, "HSE06": 0.92, "DD-PBE0": 0.93, "HISS": 1.01, "HSE06, relaxed": 0.91}, "barrier's_range_across_methods": {"eV": 0.1, "percent_of_their_mean": 11}, "zero-point_change_eV": 0.0, "other_saddles_that_slow_it": [{"over_r²SCAN's_highest_eV": {"r²SCAN": -0.04, "HSE06": 0.03, "DD-PBE0": 0.03, "HISS": 0.09}, "imaginary_wavenumber_cm⁻¹": 104, "zero-point_change_eV": -0.01, "prefactor_THz": {"100 °C": 19.0, "250 °C": 20.0, "400 °C": 21.0}}], "rates": {"100 °C": {"prefactor_THz": 14.0, "log10_of_the_rate_per_second": {"r²SCAN": -0.3, "HSE06": 0.2, "DD-PBE0": 0.2, "HISS": -1.7, "HSE06, relaxed": 0.4}, "range_in_decades": 2.1, "H's_rate_over_D's": 1.0}, "250 °C": {"prefactor_THz": 16.0, "log10_of_the_rate_per_second": {"r²SCAN": 3.5, "HSE06": 3.9, "DD-PBE0": 3.9, "HISS": 2.6, "HSE06, relaxed": 4.0}, "range_in_decades": 1.4, "H's_rate_over_D's": 1.0}, "400 °C": {"prefactor_THz": 17.0, "log10_of_the_rate_per_second": {"r²SCAN": 5.7, "HSE06": 6.0, "DD-PBE0": 5.9, "HISS": 5.0, "HSE06, relaxed": 6.1}, "range_in_decades": 1.1, "H's_rate_over_D's": 1.0}}, "notes": ["Its rates, and H's over D's (in r²SCAN), count the other saddle given too, while the barrier and the prefactor beside them are those of r²SCAN's highest alone. A height over it is from single points at both saddles, as the search left them, with spin tested only at a narrow gap. Relaxed HSE06 takes HSE06's."]}]}], "note_on_the_runs": "A run of rough relaxations has up to four, with the time of all and the steps of the longest.", "run_times": ["rough r²SCAN relaxations of a search, in our DFT code, 26 runs (151 atoms): 103 to 1,323 s each on 4 vCPUs (AMD EPYC, AMD EPYC 9755, Intel Xeon).", "rough r²SCAN bands, with their saddles and descents, in our DFT code, 119 runs (151 atoms): 132 to 5,639 s each on 4 vCPUs (AMD EPYC, AMD EPYC 9755, Intel Xeon).", "r²SCAN saddle search and single point, in our DFT code, 6 runs (151 atoms): 231 to 399 s each on 8 vCPUs (AMD EPYC, AMD EPYC 9755, Intel Xeon).", "single points in HSE06, DD-PBE0, HISS, with the search for lower states, in our DFT code, 10 runs (151 atoms): 39 to 69 s each on one H100.", "HSE06 saddle search and single point, in our DFT code, 5 runs (151 atoms): 27 to 36 s each on one H100.", "r²SCAN relaxation and single point, in our DFT code, 5 runs (151 atoms): 201 to 365 s each on 8 vCPUs (AMD EPYC, AMD EPYC 9755, Intel Xeon).", "HSE06 relaxation and single point, in our DFT code, 5 runs (151 atoms): 22 to 31 s each on one H100.", "the whole cell's rough r²SCAN force constants, by finite differences, in our DFT code, 9 runs (151 atoms): 148 to 170 s each on one H100.", "single points in r²SCAN, HSE06, DD-PBE0, HISS, with the search for lower states, in our DFT code, 3 runs (151 atoms): 47 to 53 s each on one H100."]}